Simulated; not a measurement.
{"formula": "Cd2TeS", "space_group": "R3m", "property": "Pockels effect", "method": {"name": "r²SCAN perturbation theory for χ⁽²⁾, the Raman tensors and the Born charges, and r²SCAN+rVV10 finite displacements for the vibrations at Γ, in a clamped cell at 0 K and at low optical frequency", "program": "The DFT code, with our own scripts for combining those by Veithen, Gonze and Ghosez's formula", "known_error": "The error of these figures isn't known, since our tests against measurement counted no such run."}, "notes": ["If spin–orbit coupling, which this response leaves out, makes the real gap narrower than r²SCAN's is without it, the electrons' response is probably larger, and if it closes or inverts the gap these values don't hold.", "The remaining notes are on the crystal's structure and ground state.", "The ground state's two gaps alone don't show whether spin–orbit coupling has inverted the bands.", "With spin–orbit coupling a gap in r²SCAN+rVV10 is usually too narrow, unless the bands are inverted, so it needn't be nearer the real one than the gap without."], "caution": "Some of these results are doubtful; see the notes after them.", "values": {"largest_r_pm_per_V": null, "largest_n3r_pm_per_V": null, "largest_n3r_over_the_permittivity_along_the_field_pm_per_V": null}, "structure": {"cell": {"a": 4.365, "c": 21.5}, "sites": [["Cd", "3a", 0, 0, 0], ["Cd", "3a", 0, 0, 0.4827], ["Te", "3a", 0, 0, 0.6138], ["S", "3a", 0, 0, 0.1175]], "relaxed_in": "r²SCAN+rVV10", "starting_structure": "a calculated one from the Alexandria database"}, "ground_state": {"method": "r²SCAN+rVV10", "program": "dft", "energy_above_hull_meV_per_atom": 52, "magnetic_order": "none"}, "notes_on_the_results": {"notes": ["This run failed a check, so its figures are only in these notes, as calculated, and aren't given as values. In r²SCAN+rVV10 the least direct gap is only 0.42 eV, under our limit of 0.7 eV, below which a response of third order depends strongly on the gap, and may not be converged.", "The electrons' response keeps r²SCAN's own gap, which is about 0.5 eV on its k-mesh, though a mesh can miss the band edges. The cell is clamped, as above its acoustic resonances, so the part that a piezoelectric strain adds is left out.", "r in pm/V, with its electrons' and its ions' parts in brackets, and x along a and z along c: r₃₃ = −6.31 (−6.43, +0.12), r₂₂ = +2.29 (+1.54, +0.75), r₅₁ = −0.97 (−1.39, +0.42), r₁₃ = +0.13 (−1.34, +1.47), and symmetry gives the rest.", "The largest coefficient for any polarisation of the light and direction of the field is 6.31 pm/V, for light polarised along c and a field along c. The clamped permittivity along that field is 10.2.", "Of that coefficient, taken as positive, the electrons give +6.43 pm/V and the ions −0.12. The ions' largest parts come from the vibrations at 124 cm⁻¹ (−0.74 pm/V, with its kinetic energy 95% on Cd) and 261 cm⁻¹ (+0.56 pm/V, with 86% on S and 12% on Cd).", "The electrons' refractive index n at low frequency is 2.638 for light polarised across c and 2.592 along it. A field E changes the refractive index n by −n³rE/2.", "The product n³r reaches 110 pm/V, for about the same light and field as r.", "The ratio of n³r to the clamped permittivity along the field reaches 10.8 pm/V, for about the same light and field as r.", "The remaining notes are on the crystal's structure and ground state.", "Another structure of this formula, one from Alexandria in space group I-42d, lies 33 meV per atom below the crystal.", "In r²SCAN+rVV10, a gap as narrow as this crystal's is often half the real one, or less."]}, "run_times": {"this_property": ["r²SCAN DFPT Raman tensors and χ⁽²⁾ with their ground state (4 atoms, 6×6×6 k-mesh, 10×10×10 k-mesh for the density and further k-points of its own for the field's response): 3.0 min on 16 vCPUs (AMD EPYC).", "r²SCAN+rVV10 finite-difference Γ-point phonons with their ground state (4 atoms, 392 k-points): 27 s on 16 vCPUs (AMD EPYC).", "r²SCAN DFPT permittivity and Born charges with their ground state (4 atoms, 392 k-points, further k-points of its own for the field's response): 26 s on 16 vCPUs (AMD EPYC).", "Together these used 63 vCPU-minutes."]}}